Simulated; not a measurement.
{"formula": "Cs2(NO2)(NO3)", "space_group": "Ima2", "property": "effective masses", "method": {"name": "r²SCAN without spin–orbit coupling or phonons, as the bare bands' conductivity masses, averaged over each edge's carriers at 300 K", "program": "The DFT code and BoltzTraP2 26.3.1"}, "notes": ["A carrier's mass is the harmonic mean over directions.", "The distance to the next band is the least at one k-point, among the states within 0.1 eV of the edge.", "A density-of-states mass gives the effective density of states at 300 K, and can lie under the conductivity mass where a band isn't parabolic.", "Values are capped at 50 mₑ. A heavier mass is only rough, and the interpolation's noise can make it far too light.", "Coordinates of k are in the reciprocal axes of the conventional cell.", "The remaining notes are on the crystal's structure and ground state.", "The gap in r²SCAN is typically 20 to 30% too narrow, by our tests."], "caution": "Some of these results are doubtful; see the notes after them.", "values": {"electron_mass_mₑ": 11, "electron_masses_by_direction_mₑ": {"along c": 6.3, "along a": 15, "along b": 22}, "electron_density_of_states_mass_mₑ": 11, "effective_density_of_conduction_states_at_300_K_per_cm3": 9.3e+20, "conduction_bottom_at": "zone-boundary point k = (0, 0.5, 0.5)", "distance_to_the_next_conduction_band_eV": 0.0, "hole_mass_mₑ": 19, "hole_masses_by_direction_mₑ": {"along c": 11, "along b": 19, "along a": "over 50"}, "hole_density_of_states_mass_mₑ": 15, "effective_density_of_valence_states_at_300_K_per_cm3": 1.5e+21, "valence_top_at": "near k = (0.11, 0.43, 0)", "distance_to_the_next_valence_band_eV": 0.0}, "structure": {"cell": {"a": 17.398, "b": 6.63, "c": 5.996}, "sites": [["Cs", "8c", 0.1149, 0.006, 0], ["N", "4a", 0, 0, 0.4942], ["N", "4b", 0.25, 0.024, 0.4532], ["O", "4b", 0.25, 0.1737, 0.324], ["O", "8c", -0.0011, 0.1593, 0.6081], ["O", "8c", 0.1874, 0.5505, 0.0157]], "relaxed_in": "r²SCAN", "starting_structure": "a calculated one from the Alexandria database"}, "ground_state": {"method": "r²SCAN", "program": "dft", "energy_above_hull_meV_per_atom": 10, "magnetic_order": "none"}, "notes_on_the_results": {"notes": ["Holes, whose edge lies at a point near k = (0.11, 0.43, 0): 10.9 mₑ along c, 18.8 along b and 71 along a, with a harmonic mean of 18.9. Their density-of-states mass, with all bands and valleys, is 15.2 mₑ. At the edge's own wavevector, the next band lies 0.03 eV lower. Among the states within 0.1 eV of the edge, that vertical distance falls to zero."], "on_the_method": {"known_error": "We have no test on bands as narrow as its electrons' and holes', whose masses depend strongly on the functional, and whose real carriers often hop as small polarons."}}, "run_times": {"this_property": ["r²SCAN single point with band energies, 4 runs (18 atoms, 32 k-points): from 7 s (bands at 32 k-points) to 53 s (bands at 320 k-points) on 16 vCPUs (AMD EPYC), summing to 2.1 min.", "r²SCAN single point with band energies, 2 runs (18 atoms, 32 k-points): 12 s (bands at 1 k-point) and 22 s (bands at 26 k-points) on 4 vCPUs (AMD EPYC).", "BoltzTraP2, band interpolation and Boltzmann transport (18 atoms, 6 bands, 149 irreducible k-points): 4 s on 4 vCPUs (AMD EPYC).", "Together these used 36 vCPU-minutes."]}}